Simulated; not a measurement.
{"material": "amorphous SiO₂/largely crystalline HfO₂ with an oxide layer of 75% Li and 25% V", "family": "dipole layers between amorphous silica and largely crystalline hafnia", "design": {"dopant": "V", "codopant": "Li", "share": 75}, "added_cations_1e14_per_cm2": {"Li": 5.44, "V": 1.81}, "method": "Learned potentials made this structure. NEP89 quenched the two films, and PET-MAD relaxed them, and then, with every mass set to 25 u, melted the middle of the stack at 5000 K, held it at 3200 K for 4.5 ps, cooled it to 1400 K in 9 ps and then to 100 K, and relaxed it. r²SCAN at 500 eV (PAW, Γ point, dipole correction) then relaxed it for up to 12 steps, towards 0.12 eV/Å. Atoms tagged 0 stayed where the potentials put them, and those tagged 2 moved as one body. The undoped stacks' and crystalline oxides' values were calculated beforehand in the DFT code, with the same PAW files. A threshold shift is the vacuum step of a blank, which is the same stack with a layer of HfO₂, less this stack's.", "check_against_measurements": "This method missed its check: for six elements, differences between mean shifts were 0.32 V off, where 0.25 was allowed and predicting no change gives 0.44. That supports a large change's direction, and not its size. The other quantities are unchecked. No measured shift was compared for Li. No measured shift was compared for V.", "limits": "There is no silicon channel, gate metal or fixed charge, and the layer was put at the interface by hand. The potentials have no explicit long-range electrostatics. PET-MAD's energies favour large dipoles more than r²SCAN's do, so it probably exaggerates differences between layers. The slab's free faces can set its gap. The melt's height is fixed by an assumed volume for each oxide, which the added thickness mostly repeats.", "note": "This is one small glass. Its step scatters from glass to glass by 0.6 to 1.2 V, depending on the layer, so only the mean of many is a prediction. A state's shares are as the DFT code divides it among the atoms, and another division would give other shares.", "zero_of_the_shifts": "The blank only adds HfO₂ to HfO₂, which should shift nothing, yet its vacuum step lies 0.26 ± 0.05 V from that of the stack with no layer, for an unknown cause. So the zero of these shifts is unsure by about that much, and those from the blank were mostly more negative than the measured ones.", "threshold_shift_of_all_cells_V": {"mean": -0.813, "standard_error": 0.087, "cells": 126, "mean_from_the_stack_with_no_layer": -0.547}, "r2SCAN": {"vacuum_step_hafnia_less_silica_eV": -0.573, "slab_gap_eV": 0.965, "highest_filled_state_shares": {"O": 0.95, "Si": 0.01, "Hf": 0.04, "Li": 0.0, "V": 0.0}, "lowest_empty_state_shares": {"O": 0.29, "Si": 0.02, "Hf": 0.0, "Li": 0.0, "V": 0.69}, "threshold_shift_V": -0.779, "largest_force_left_eV_per_angstrom": 0.098, "dopants": {"Li": {"effective_coordination_number": 2.84, "oxygen_bond_angstrom": 1.947, "share_of_its_oxygens_on_Si": 0.47, "share_of_its_oxygens_on_Hf": 0.67}, "V": {"effective_coordination_number": 3.81, "oxygen_bond_angstrom": 1.704, "share_of_its_oxygens_on_Si": 0.75, "share_of_its_oxygens_on_Hf": 0.0}}, "Si_O_Si_bridges": 38, "oxygens_on_one_Si": 20, "O_O_bonds": 0}, "structure_from_the_learned_potentials": {"cell_angstrom": [10.5, 10.5, 28.0], "elements": "O O O O Si O O Si O Si O Si O O O O O Si Si O O Si Si Si O Si O O O Si O O O Si Si O O O Si O Si O O Si O Si O O Si O O O O O Si O O O O O O Si O Si Si O O O Si O O Si O O Hf O O O O O Hf O Hf Hf O O O Hf Hf O Hf Hf O O Hf Hf O O O O O O O O O Hf O O Hf Hf O O O O O O O Hf O O O Hf Hf Hf O Hf Hf O O O Hf O O O Hf O O O Hf O Hf O Hf O O Li O O Li O Li V Li O O O O Li Li V", "tags": "1110101011001110101010100111111101010000011100000000000110011100111100011122121222121121222221111111221212212122121121211121112222122112211121221111111111111111", "positions_angstrom": [[0.547, 9.21, 9.787], [7.58, 8.194, 9.767], [0.811, 0.865, 18.804], [5.884, 2.443, 5.578], [3.374, 4.189, 12.846], [0.564, 1.267, 5.493], [8.843, 2.624, 12.372], [8.22, 1.629, 8.378], [8.881, 5.994, 9.259], [1.897, 5.179, 10.26], [4.979, 0.571, 7.344], [3.121, 4.092, 7.761], [6.087, 8.82, 11.829], [0.691, 1.379, 9.873], [9.715, 6.463, 13.346], [8.508, 2.124, 5.338], [2.358, 3.146, 13.615], [9.2, 8.319, 5.955], [1.563, 8.161, 9.112], [8.0, 7.351, 5.349], [5.609, 1.142, 9.817], [5.835, 0.018, 8.596], [6.602, 7.592, 10.916], [1.862, 1.843, 8.855], [3.276, 1.653, 5.709], [4.435, 7.814, 9.12], [4.254, 5.001, 13.88], [3.135, 4.878, 9.179], [0.013, 2.219, 14.571], [5.919, 10.218, 12.608], [6.968, 2.28, 14.874], [1.33, 6.651, 9.671], [7.012, 6.582, 7.626], [8.078, 6.317, 13.228], [3.934, 6.487, 6.248], [3.066, 8.49, 9.636], [9.583, 1.3, 7.575], [5.411, 6.386, 5.554], [4.66, 1.943, 6.528], [0.157, 7.94, 5.306], [6.974, 6.236, 6.025], [8.291, 2.038, 9.936], [9.413, 0.139, 11.312], [6.191, 2.907, 16.125], [1.915, 0.639, 7.764], [9.534, 1.0, 5.971], [1.792, 3.168, 7.893], [2.84, 7.321, 5.389], [8.152, 7.243, 8.586], [7.395, 0.229, 8.19], [2.162, 9.77, 5.503], [4.149, 7.168, 7.69], [7.429, 4.682, 5.707], [3.195, 5.057, 6.473], [1.643, 8.293, 5.886], [1.966, 5.63, 14.957], [5.259, 6.945, 10.213], [9.048, 9.944, 5.704], [7.467, 2.858, 7.62], [7.407, 6.471, 11.752], [3.105, 1.847, 9.915], [8.403, 1.398, 11.447], [4.41, 3.12, 7.617], [1.981, 0.748, 6.118], [1.607, 2.304, 14.803], [0.608, 4.29, 10.098], [5.401, 9.066, 8.878], [7.749, 4.842, 13.75], [7.337, 3.072, 6.012], [9.196, 7.953, 7.558], [1.437, 8.235, 7.483], [0.421, 0.019, 10.737], [5.184, 5.77, 18.132], [0.511, 7.83, 19.021], [2.231, 0.625, 22.266], [0.478, 7.023, 22.69], [9.291, 2.024, 17.3], [2.234, 9.871, 20.682], [7.306, 0.641, 19.08], [5.732, 9.879, 20.678], [9.23, 0.626, 22.264], [5.731, 7.352, 20.879], [9.236, 0.635, 18.765], [5.731, 0.628, 22.263], [7.18, 4.037, 16.803], [9.604, 4.39, 15.729], [5.731, 2.102, 20.873], [9.22, 7.797, 17.795], [7.482, 8.465, 21.162], [7.482, 4.583, 22.635], [5.731, 5.878, 22.267], [0.483, 3.211, 21.164], [3.982, 4.582, 22.639], [0.61, 3.671, 18.94], [5.44, 0.192, 18.583], [9.051, 3.911, 17.763], [7.031, 0.785, 12.093], [4.403, 3.176, 11.878], [3.459, 0.674, 18.017], [10.273, 9.958, 14.278], [0.481, 4.581, 22.635], [9.232, 7.347, 20.869], [2.467, 5.703, 17.561], [7.484, 7.025, 22.689], [5.806, 1.908, 17.357], [7.482, 3.215, 21.161], [2.231, 7.344, 20.876], [2.028, 8.565, 14.038], [3.98, 8.463, 21.166], [5.813, 7.606, 18.241], [7.482, 9.833, 22.637], [0.48, 9.831, 22.633], [7.551, 3.523, 19.132], [2.231, 2.094, 20.874], [7.369, 7.416, 16.764], [3.879, 3.188, 19.071], [3.979, 7.024, 22.694], [3.727, 5.51, 15.837], [9.232, 2.097, 20.874], [9.346, 9.748, 17.413], [4.732, 7.234, 15.846], [1.222, 5.808, 18.952], [3.981, 3.214, 21.164], [8.668, 3.171, 14.286], [4.315, 8.698, 19.038], [2.14, 2.219, 18.287], [2.231, 5.874, 22.268], [5.731, 4.63, 20.68], [3.981, 1.774, 22.69], [3.983, 9.832, 22.639], [6.239, 8.357, 15.364], [7.48, 1.776, 22.688], [9.229, 9.875, 20.679], [1.99, 2.694, 16.342], [5.667, 3.941, 18.49], [9.232, 4.624, 20.678], [0.481, 1.772, 22.693], [9.898, 5.777, 17.997], [0.11, 5.988, 15.089], [2.241, 0.757, 14.716], [9.231, 5.877, 22.261], [5.811, 9.48, 17.059], [0.482, 8.46, 21.161], [2.234, 4.623, 20.683], [4.454, 0.404, 12.101], [3.609, 0.503, 16.086], [7.555, 7.616, 14.052], [1.435, 10.394, 11.986], [10.471, 5.492, 8.715], [7.537, 8.122, 19.114], [2.182, 9.833, 18.791], [1.355, 9.984, 13.741], [9.884, 0.53, 15.925], [4.806, 3.802, 16.223], [2.596, 5.098, 11.731], [10.084, 7.604, 15.984], [5.815, 9.964, 14.175], [9.263, 4.64, 10.505], [9.364, 8.378, 14.376], [4.433, 1.707, 10.977]]}, "structure_after_r2SCAN": {"cell_angstrom": [10.5, 10.5, 28.0], "elements": "O O O O Si O O Si O Si O Si O O O O O Si Si O O Si Si Si O Si O O O Si O O O Si Si O O O Si O Si O O Si O Si O O Si O O O O O Si O O O O O O Si O Si Si O O O Si O O Si O O Hf O O O O O Hf O Hf Hf O O O Hf Hf O Hf Hf O O Hf Hf O O O O O O O O O Hf O O Hf Hf O O O O O O O Hf O O O Hf Hf Hf O Hf Hf O O O Hf O O O Hf O O O Hf O Hf O Hf O O Li O O Li O Li V Li O O O O Li Li V", "tags": "1110101011001110101010100111111101010000011100000000000110011100111100011122121222121121222221111111221212212122121121211121112222122112211121221111111111111111", "positions_angstrom": [[0.525, 9.227, 9.771], [7.574, 8.248, 9.712], [1.285, 1.157, 18.648], [5.884, 2.443, 5.578], [3.602, 4.285, 12.714], [0.564, 1.267, 5.493], [9.033, 2.722, 12.314], [8.22, 1.629, 8.378], [8.878, 6.009, 9.285], [1.932, 5.215, 10.254], [4.979, 0.571, 7.344], [3.121, 4.092, 7.761], [6.116, 8.99, 11.756], [0.683, 1.402, 9.858], [9.939, 6.731, 13.007], [8.508, 2.124, 5.338], [2.711, 3.119, 13.438], [9.2, 8.319, 5.955], [1.561, 8.189, 9.107], [8.0, 7.351, 5.349], [5.634, 1.146, 9.804], [5.835, 0.018, 8.596], [6.593, 7.707, 10.89], [1.862, 1.843, 8.855], [3.276, 1.653, 5.709], [4.418, 7.836, 9.114], [4.593, 5.05, 13.667], [3.147, 4.891, 9.164], [0.331, 2.402, 14.453], [6.0, 10.368, 12.581], [7.321, 2.418, 14.69], [1.358, 6.677, 9.66], [7.012, 6.582, 7.626], [8.31, 6.527, 13.061], [3.934, 6.487, 6.248], [3.06, 8.541, 9.619], [9.583, 1.3, 7.575], [5.411, 6.386, 5.554], [4.66, 1.943, 6.528], [0.157, 7.94, 5.306], [6.974, 6.236, 6.025], [8.333, 2.082, 9.918], [9.434, 0.183, 11.316], [6.607, 3.122, 15.937], [1.915, 0.639, 7.764], [9.534, 1.0, 5.971], [1.792, 3.168, 7.893], [2.84, 7.321, 5.389], [8.152, 7.243, 8.586], [7.395, 0.229, 8.19], [2.162, 9.77, 5.503], [4.149, 7.168, 7.69], [7.429, 4.682, 5.707], [3.195, 5.057, 6.473], [1.643, 8.293, 5.886], [2.344, 5.73, 14.689], [5.243, 7.018, 10.239], [9.048, 9.944, 5.704], [7.467, 2.858, 7.62], [7.407, 6.605, 11.716], [3.114, 1.836, 9.909], [8.49, 1.5, 11.447], [4.41, 3.12, 7.617], [1.981, 0.748, 6.118], [1.924, 2.383, 14.672], [0.638, 4.329, 10.124], [5.391, 9.069, 8.835], [8.088, 5.042, 13.611], [7.337, 3.072, 6.012], [9.196, 7.953, 7.558], [1.437, 8.235, 7.483], [0.426, 0.041, 10.714], [5.673, 6.064, 17.93], [0.984, 8.125, 18.805], [2.714, 0.95, 22.076], [0.962, 7.349, 22.501], [9.769, 2.311, 17.12], [2.718, 10.197, 20.492], [7.777, 0.935, 18.87], [6.215, 10.204, 20.489], [9.713, 0.951, 22.074], [6.214, 7.677, 20.69], [9.713, 0.912, 18.594], [6.214, 0.954, 22.073], [7.699, 4.226, 16.488], [10.096, 4.751, 15.471], [6.214, 2.427, 20.683], [9.664, 8.055, 17.612], [7.965, 8.791, 20.972], [7.965, 4.908, 22.446], [6.214, 6.203, 22.078], [0.966, 3.536, 20.974], [4.466, 4.908, 22.449], [1.095, 3.969, 18.738], [5.901, 0.484, 18.406], [9.531, 4.216, 17.524], [7.086, 0.947, 12.061], [4.592, 3.318, 11.636], [3.921, 0.947, 17.824], [10.346, 10.23, 14.155], [0.964, 4.906, 22.446], [9.715, 7.672, 20.68], [2.892, 5.952, 17.335], [7.967, 7.351, 22.5], [6.263, 2.185, 17.216], [7.965, 3.541, 20.972], [2.714, 7.669, 20.686], [1.794, 8.485, 13.926], [4.463, 8.789, 20.976], [6.293, 7.882, 18.222], [7.965, 10.159, 22.448], [0.963, 10.156, 22.443], [8.031, 3.89, 18.908], [2.714, 2.42, 20.685], [7.709, 7.628, 16.652], [4.356, 3.487, 18.883], [4.462, 7.349, 22.504], [4.078, 5.682, 15.609], [9.716, 2.422, 20.685], [9.821, 10.014, 17.25], [4.99, 7.422, 15.475], [1.676, 6.097, 18.756], [4.464, 3.54, 20.974], [9.008, 3.41, 14.216], [4.734, 8.978, 18.89], [2.614, 2.481, 18.117], [2.714, 6.2, 22.078], [6.214, 4.955, 20.491], [4.464, 2.1, 22.5], [4.466, 10.158, 22.45], [6.542, 8.52, 15.265], [7.963, 2.101, 22.498], [9.712, 10.2, 20.49], [2.429, 2.852, 16.141], [6.131, 4.231, 18.284], [9.715, 4.949, 20.488], [0.964, 2.098, 22.504], [10.322, 6.068, 17.879], [0.53, 6.336, 14.676], [2.411, 0.761, 14.625], [9.714, 6.202, 22.072], [6.203, 9.684, 16.942], [0.965, 8.786, 20.972], [2.717, 4.948, 20.493], [4.517, 0.567, 12.132], [3.969, 0.556, 15.898], [7.827, 7.835, 13.9], [1.497, 10.423, 11.92], [10.483, 5.556, 8.775], [8.05, 8.442, 18.951], [2.675, 10.107, 18.612], [1.414, 10.045, 13.669], [10.168, 0.836, 15.801], [5.265, 4.062, 16.064], [2.687, 5.179, 11.697], [10.352, 7.777, 15.752], [5.939, 10.142, 14.147], [9.273, 4.553, 10.494], [9.543, 8.591, 14.209], [4.481, 1.78, 10.923]]}, "run_times": ["melt and quench of 2 cells with the learned potential PET-MAD, 64 runs (160 atoms): 2,052 to 5,844 s each on 4 vCPUs (AMD EPYC, Intel Xeon).", "r²SCAN relaxation, 127 runs (160 atoms): 99 to 671 s each on 16 vCPUs (AMD EPYC, Intel Xeon).", "HSE06 single point, 4 runs (160 atoms): 463 to 882 s each on 16 vCPUs (AMD EPYC, Intel Xeon)."]}